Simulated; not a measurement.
{"title": "Sn in place of In, by its depth in InN(10-10)", "sort": "surface segregation", "process": "epitaxy on InN from the vapour, or its doping, pretreatment or contamination", "equation": "Sn (deep) + In (shallow) → Sn (shallow) + In (deep)", "surface": "InN(10-10): the unreconstructed m-plane. It is clean.", "series": [{"series": "surface segregation, as the dopant changes (its sublattice: cation sites; crystal: InN; face: (10-10); cover: none)", "what_changes": "the dopant", "here": "Sn"}, {"series": "surface segregation, as the crystal changes (dopant: Sn; its sublattice: cation sites; face: (10-10); cover: none)", "what_changes": "the crystal", "here": "InN"}, {"series": "surface segregation, as the face changes (dopant: Sn; its sublattice: cation sites; crystal: InN; cover: none)", "what_changes": "the face", "here": "(10-10)"}], "method": {"slab": "The slab has 10 atomic layers, and was built at the bulk's r²SCAN+rVV10 lattice constants. Its lowest two layers are held, as is the underside's ending of H. The top's reconstruction and cover were chosen, and weren't tested against others. The dopant was relaxed from the lattice's sites, and from those with four neighbours in the lattice also with one bond stretched. No other form, such as an interstitial, was searched for. For this record DFT relaxed all but the 48 held atoms of the slab's 176 (In₇₉SnN₈₀H₁₆), in a periodic cell of 14.15 by 11.41 Å at 90° (1.61 nm²) that is 27.5 Å high.", "dft": "Plane-wave PAW DFT in our DFT code, with a cutoff of 510 eV (around which the plane waves fade out), a 2×2 mesh of k-points shifted from Γ by 0.5 and 0.5 of a step, Gaussian smearing of 0.02 eV and a dipole correction. Structures were converged on r²SCAN+rVV10's own forces, to 0.03 eV/Å unless a doubt says otherwise, by our optimiser, in which a learned potential only chooses the next point. Each energy is then a single point with a search for lower electronic states, magnetic ones included. The values in HSE06-D3(BJ), rev-vdW-DF2 and RPBE are such single points on r²SCAN+rVV10's structures, and not those methods' own minima or saddles. RPBE has no dispersion term, so can put a state that dispersion binds, as it does a large adsorbed molecule, far too high. The values on a finer k-mesh are single points on the same structures.", "search": "Each slab was relaxed by DFT from the built lattice, with no search for rebuilt forms, so a lower form may exist.", "warnings": "The optimiser's points go through the program's interface for dynamics, which can warn of a trajectory's energy whenever the search jumps to an unrelated structure. A real change of electronic state at a given structure shows against its single point, and is then listed as a doubt."}, "known_errors": ["This sort of step missed our check against measurements. Against 6 measured segregation enthalpies on Si(001) and Ge(001), r²SCAN+rVV10 was off by 0.29 eV on average (53% of their mean size), and too low in 4. On the same structures the error was 0.30 eV (53%) in HSE06-D3(BJ), 0.26 eV (47%) in rev-vdW-DF2, 0.28 eV (51%) in RPBE. Of 9 differences over 0.3 eV between those cases, r²SCAN+rVV10 had the right sign in 8, and was off by 0.39 eV (72%) on average. The references are all one laboratory's, from growth that may not have reached equilibrium, and no compound was checked.", "On our structures, mostly of non-metals, VASP's single points repeated 133 of r²SCAN+rVV10's barriers to 0.008 eV on average (1% of their mean size), and 159 reaction energies to 0.012 eV (1%). A finer k-mesh moved such values by under 0.01 eV on average (under 1%), and by 0.17 eV at most.", "Segregation energies can depend more on the k-mesh than that average, where the dopant gives a carrier. A dopant can also give its carrier to the surface's own states, and its energy then needn't have levelled off by the deep reference's layer.", "Energies are electronic ones, extrapolated to no smearing, with no zero-point, thermal or entropy terms and no spin–orbit coupling. They hold for this slab and coverage, and the slab's size wasn't varied for this case."], "doubts": ["Some of these results are doubtful; see the notes after them."], "values": [{"quantity": "segregation energy to the top atomic layer", "definition": "The neutral slab's energy with the Sn atom there, less that with it in the sixth atomic layer, so it's negative where the shallower site is favoured. There is one Sn atom to 161 Å² of the face, so neither state is the dilute bulk's.", "eV": {"r²SCAN+rVV10": -0.01, "HSE06-D3(BJ)": 0.04, "rev-vdW-DF2": 0.08, "RPBE": 0.09, "r²SCAN+rVV10 on a finer k-mesh": 0.17}, "agreement": "The slab's 3 methods with dispersion lie on both sides of zero, and span 0.09 eV."}, {"quantity": "segregation energy to the second atomic layer", "definition": "As for the value before, at this site.", "eV": {"r²SCAN+rVV10": -0.45, "HSE06-D3(BJ)": -0.46, "rev-vdW-DF2": -0.41, "RPBE": -0.4, "r²SCAN+rVV10 on a finer k-mesh": -0.44}, "agreement": "The slab's 3 methods with dispersion agree on the sign, and span 0.05 eV, or 11% of r²SCAN+rVV10's value. RPBE, without dispersion, has the same sign as r²SCAN+rVV10."}, {"quantity": "segregation energy to the third atomic layer", "definition": "As for the value before, at this site.", "eV": {"r²SCAN+rVV10": 0.11, "HSE06-D3(BJ)": 0.12, "rev-vdW-DF2": 0.08, "RPBE": 0.07, "r²SCAN+rVV10 on a finer k-mesh": 0.11}, "agreement": "The slab's 3 methods with dispersion agree on the sign, and span 0.04 eV, or 36% of r²SCAN+rVV10's value. RPBE, without dispersion, has the same sign as r²SCAN+rVV10."}, {"quantity": "segregation energy to the fourth atomic layer", "definition": "As for the value before, at this site.", "eV": {"r²SCAN+rVV10": -0.11, "HSE06-D3(BJ)": -0.12, "rev-vdW-DF2": -0.1, "RPBE": -0.1, "r²SCAN+rVV10 on a finer k-mesh": -0.1}, "agreement": "The slab's 3 methods with dispersion agree on the sign, and span 0.02 eV, or 18% of r²SCAN+rVV10's value. RPBE, without dispersion, has the same sign as r²SCAN+rVV10."}], "notes": ["HSE06-D3(BJ)'s values are less sure, since the program warned of the state “Sn in the second atomic layer”, the state “Sn in the third atomic layer”, the state “Sn in the fourth atomic layer” and the state “Sn in the sixth atomic layer” (gap may close).", "In HSE06-D3(BJ) the atoms' moments differ much from r²SCAN+rVV10's in the state “Sn in the third atomic layer”, the state “Sn in the fourth atomic layer” and the state “Sn in the sixth atomic layer”."], "states": {"about": "All of these are r²SCAN+rVV10's, unless a key names another method. An atom's number is its place in the cell, and a bonded neighbour is any atom within about 1.3 times the sum of the covalent radii, which at a saddle can be a mere contact. Atoms' moments are Hirshfeld's. A slab's gap and edges are those of the whole thin slab at its k-points, surface states and underside included, so they aren't the material's own. Those points omit Γ, so they can overstate even the slab's gap, and serve only to compare states. The dipole is the whole cell's, and is positive where its positive end is on top.", "each": [{"state": "Sn in the top atomic layer", "formula": "In₇₉SnN₈₀H₁₆", "forms_relaxed_by_dft": 1, "bonded_neighbours_Å": {"Sn2": "N6 2.01, N22 2.14, N23 2.14"}, "bader_charges_e": {"Sn2": 1.44}, "moments_muB": {"cell": 1.0, "Sn2": 0.38, "N6": 0.18}, "gap_eV": {"r²SCAN+rVV10": 0.6, "HSE06-D3(BJ)": 1.07}, "band_edges_from_the_vacuum_eV": {"r²SCAN+rVV10": {"highest_filled": -5.05, "lowest_empty": -4.45}, "HSE06-D3(BJ)": {"highest_filled": -5.26, "lowest_empty": -4.2}}, "dipole_e_Å": 0.52, "positions_Å": "Sn2 5.31 2.86 21.02; N6 5.31 4.85 20.69; N22 3.61 2.14 19.93; N23 7.01 2.14 19.93"}, {"state": "Sn in the second atomic layer", "formula": "In₇₉SnN₈₀H₁₆", "forms_relaxed_by_dft": 2, "bonded_neighbours_Å": {"Sn18": "N13 2.03, N14 2.03, N22 2.09, N46 2.12"}, "bader_charges_e": {"Sn18": 2.01}, "moments_muB": {"cell": 0.54}, "gap_eV": {"r²SCAN+rVV10": 0.02, "HSE06-D3(BJ)": 0.1}, "band_edges_from_the_vacuum_eV": {"HSE06-D3(BJ)": {"highest_filled": -4.08, "lowest_empty": -3.97}}, "dipole_e_Å": 0.72, "positions_Å": "N13 1.83 -0.67 20.84; N14 5.25 -0.67 20.84; Sn18 3.54 -0.03 19.94; N22 3.54 2.06 19.91; N46 3.54 -0.67 17.92"}, {"state": "Sn in the third atomic layer", "formula": "In₇₉SnN₈₀H₁₆", "forms_relaxed_by_dft": 2, "bonded_neighbours_Å": {"Sn34": "N53 2.08, N54 2.08, N38 2.08, N22 2.11"}, "bader_charges_e": {"Sn34": 1.96}, "gap_eV": {"r²SCAN+rVV10": 0.01, "HSE06-D3(BJ)": 0.1}, "dipole_e_Å": 0.57, "positions_Å": "N22 3.54 2.15 19.81; Sn34 3.54 2.85 17.82; N38 3.54 4.93 17.87; N53 1.83 2.16 16.87; N54 5.25 2.16 16.87"}, {"state": "Sn in the fourth atomic layer", "formula": "In₇₉SnN₈₀H₁₆", "forms_relaxed_by_dft": 2, "bonded_neighbours_Å": {"Sn50": "N47 2.07, N46 2.07, N78 2.09, N54 2.09"}, "bader_charges_e": {"Sn50": 1.99}, "gap_eV": {"r²SCAN+rVV10": 0.0, "HSE06-D3(BJ)": 0.09}, "dipole_e_Å": 0.55, "positions_Å": "N46 3.60 -0.68 17.84; N47 7.01 -0.68 17.84; Sn50 5.31 -0.03 16.86; N54 5.31 2.06 16.84; N78 5.31 -0.69 14.88"}, {"state": "Sn in the sixth atomic layer", "formula": "In₇₉SnN₈₀H₁₆", "forms_relaxed_by_dft": 2, "bonded_neighbours_Å": {"Sn82": "N77 2.08, N78 2.08, N110 2.08, N86 2.09"}, "bader_charges_e": {"Sn82": 1.99}, "gap_eV": {"r²SCAN+rVV10": 0.0, "HSE06-D3(BJ)": 0.08}, "dipole_e_Å": 0.37, "positions_Å": "N77 1.83 -0.69 14.77; N78 5.24 -0.69 14.77; Sn82 3.54 -0.03 13.79; N86 3.54 2.06 13.78; N110 3.54 -0.69 11.81"}]}, "notes_on_the_results": {"doubts": ["The repeat by r²SCAN+rVV10 on a finer k-mesh moves the segregation energy to the top atomic layer by over 0.15 eV."]}, "run_times": ["r²SCAN+rVV10 relaxation in our DFT code, with the learned potential PET-MAD choosing the steps, 9 runs (176 atoms): 385 to 1,248 s each on 32 vCPUs (AMD EPYC, Intel Xeon).", "r²SCAN+rVV10 single point in our DFT code, with a search for lower electronic states, 9 runs (176 atoms): 186 to 1,542 s each on 32 vCPUs (AMD EPYC, Intel Xeon).", "rev-vdW-DF2 single point in our DFT code, with a search for lower electronic states, 5 runs (176 atoms): 131 to 416 s each on 32 vCPUs (AMD EPYC, Intel Xeon).", "RPBE single point in our DFT code, with a search for lower electronic states, 5 runs (176 atoms): 105 to 616 s each on 32 vCPUs (AMD EPYC, Intel Xeon).", "HSE06-D3(BJ) single point in our DFT code, with a search for lower electronic states, 5 runs (176 atoms): 39 to 45 s each on one H100.", "r²SCAN+rVV10 single point in our DFT code, with a search for lower electronic states, 5 runs (176 atoms): 336 to 880 s each on 60 vCPUs (AMD EPYC)."]}